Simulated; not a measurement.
{"formula": "NiTe", "space_group": "P6_3/mmc", "property": "surface energy and work function", "of": {"face": "(0 0 0 1)", "termination": "half a plane of Te, with Ni at 1.33 Å beneath it as cut"}, "method": {"name": "r²SCAN on a slab", "program": "dft", "known_error": "In our r²SCAN tests on four faces of Fe and Ni, work functions were 0.25 to 1.0 eV too low, and Fe's mean surface energy matched measurement; other magnets' are untested."}, "notes": ["The slab was started in the crystal's magnetic order, and no other was tried at the face.", "The surface stress is rough: in our test on one face of a metal, it went from 0.8 to 1.9 N/m with the mesh and the thickness.", "The moments are sizes, for each element's outermost atoms, however deep those lie. Each is within a sphere whose radius is about 0.4 of its atom's shortest bond, so a change in that bond at the face changes the value by that alone.", "The cut leaves half of one plane on each side, and a face that ends in a whole plane can have very different values.", "The cut breaks 21.6 Ni–Te (2.67 Å) and 7.2 Ni–Ni (2.66 Å) bonds per nm², for the two new faces together.", "The slab is bare and stoichiometric. A learned potential (PET-OMat) chose its cut and starting positions, from which r²SCAN relaxed it. A reconstruction may have been missed, and no other thickness was tried.", "The values leave out spin–orbit coupling.", "The remaining notes are on the crystal's structure and ground state.", "A real form can lie above another if it is made at high pressure or temperature. DFT can also misrank two forms, as r²SCAN puts rutile above anatase, and hcp Co above bcc."], "caution": "The crystal's structure or ground state is in some doubt; see the notes after the results.", "values": {"surface_energy_J_per_m2": 0.5, "work_function_eV": 4.83, "tensile_surface_stress_averaged_over_directions_N_per_m": 2.0, "outer_atoms_move_out_from_slab_middle_A": {"Te": -0.07}, "moment_within_spheres_of_topmost_atoms_μB": {"Ni": 0.11}, "their_moment_within_spheres_in_the_crystal_μB": {"Ni": 0.46}}, "structure": {"cell": {"a": 4.007, "c": 5.321}, "sites": [["Ni", "2a", 0, 0, 0], ["Te", "2c", "1/3", "2/3", 0.25]], "relaxed_in": "r²SCAN", "starting_structure": "a calculated one from the Materials Project", "slab": {"atoms": 24, "thickness_A": 16.0, "surface_cell": {"a": 4.01, "b": 6.94, "gamma": 90.0}}}, "ground_state": {"method": "r²SCAN", "program": "dft", "energy_above_hull_meV_per_atom": 46, "magnetic_order": "antiferromagnetic", "kind_of_order_is_decided_in_this_method": false}, "notes_on_the_results": {"notes": ["The remaining notes are on the crystal's structure and ground state.", "Another structure of this formula, one built by analogy with a form of NiSe, in space group R3m, lies 42 meV per atom below the crystal.", "The magnetic order is undecided, since the lowest states are too close to rank with confidence. DFT often gives a metal weak moments that the real one lacks, so this one's may not be real."]}, "run_times": {"this_property": ["The learned potential PET-OMat, first guess at the structure, which DFT may not use (4 atoms): 10 s on 4 vCPUs (AMD EPYC).", "The learned potential PET-OMat, screening and relaxations of candidate slabs, 3 runs (at most 96 atoms): from 21 s (1 face) to 2.7 min (13 faces) on 16 vCPUs (AMD EPYC), summing to 3.8 min.", "r²SCAN relaxation in a fixed cell, 4 runs (spin-polarised, cell with vacuum): from 26 s (12 atoms, 63 k-points, 4 steps) to 2.0 min (24 atoms, 54 k-points, 5 steps) on 16 vCPUs (AMD EPYC), summing to 4.7 min.", "r²SCAN single point, 6 runs (spin-polarised): from 43 s (12 atoms, 154 k-points, cell with vacuum) to 2.0 min (24 atoms, 112 k-points, cell with vacuum) on 16 vCPUs (AMD EPYC), summing to 8.3 min.", "Together these used 4.5 vCPU-hours.", "These runs were for 3 cuts of its faces together."]}}